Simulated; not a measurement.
{"formula": "C14H26CdN2O12", "space_group": "P-1", "property": "orbital make-up of the electronic states", "method": {"name": "r²SCAN+rVV10, with Löwdin's projections of the states", "program": "our DFT code", "known_error": "In our tests on 61 crystals, our DFT code and VASP agreed within 0.05 eV on a centre and 1 point on a share nine times in ten, but another choice of orbitals often changes a share by 10 to 60% of itself, and typically moves a centre by 0.1 eV, or by 0.3 for an early metal's d and 0.7 for a metal's p."}, "notes": ["Our DFT code projects the states on free atoms' orbitals, made orthogonal by Löwdin's method, and our own script averages over energy, so counts and shares are approximate.", "A shell's centre is the mean energy of the middle 80% of its filled states, over all its element's atoms, and its marks are the means around their 10% and 90% points. Its count includes its share of the bonds, so a formally empty shell has one too.", "What a shell has below the lowest energy that is counted, as in the 2s bands of N, O and F, is left out, so its count can be short.", "In our tests against measurement (in arXiv:1505.05245 and arXiv:2007.11150), r²SCAN put the d states of Zn and Cd 1.6 to 3.2 eV too high.", "Energies are from the valence-band top, and states are counted down to −12 eV, or −17 for Cd 4d. A shell may have gaps between its marks, so its centre is a mean and needn't be a level. Weight in a distant band can pull a mark far out, and the centre too.", "The shares of the highest filled and the lowest empty state are means over any states that are degenerate with them. Those within 0.3 eV can differ, since a flatter band nearby can outweigh that state.", "The rest of the states lies in shells that aren't named, such as most elements' outer s, or in no orbital, as between the atoms. Most metals' empty p shells aren't projected on, so their neighbours' counts and shares take in part of that weight.", "The remaining notes are on the crystal's structure and ground state.", "The gap in r²SCAN+rVV10 is typically 20 to 30% too narrow, by our tests."], "structure": {"cell": {"a": 6.856, "b": 7.74, "c": 9.915, "alpha": 80.62, "beta": 88.59, "gamma": 70.16}, "sites": [["N", "2i", 0.0588, 0.7924, 0.2007], ["H", "2i", 0.0583, -0.0117, 0.6923], ["H", "2i", 0.1048, 0.1795, 0.4808], ["H", "2i", 0.126, 0.3444, 0.3107], ["H", "2i", 0.1621, 0.5574, 0.1089], ["H", "2i", 0.2603, 0.1033, 0.1694], ["H", "2i", 0.2459, 0.2107, 0.0185], ["H", "2i", 0.3312, 0.7671, 0.8591], ["H", "2i", 0.423, 0.8032, 0.9948], ["H", "2i", 0.3684, 0.3949, 0.8303], ["H", "2i", 0.4062, 0.9072, 0.4015], ["H", "2i", 0.4345, 0.1831, 0.8107], ["H", "2i", 0.4125, 0.3765, 0.602], ["H", "2i", 0.5109, 0.0476, 0.3361], ["Cd", "1a", 0, 0, 0], ["C", "2i", 0.011, 0.5611, 0.4371], ["C", "2i", 0.0151, 0.1378, 0.6863], ["C", "2i", 0.0416, 0.2469, 0.5674], ["C", "2i", 0.0852, 0.4902, 0.3177], ["C", "2i", 0.1068, 0.6094, 0.2031], ["C", "2i", 0.3923, 0.6554, 0.637], ["C", "2i", 0.4499, 0.4988, 0.5582], ["O", "2i", 0.1625, 0.1786, 0.0942], ["O", "2i", 0.3201, 0.8616, 0.9187], ["O", "2i", 0.3451, 0.6171, 0.76], ["O", "2i", 0.3956, 0.8125, 0.5808], ["O", "2i", 0.3886, 0.2671, 0.8782], ["O", "2i", 0.4326, 0.9704, 0.3123]], "relaxed_in": "r²SCAN+rVV10", "starting_structure": "a measured one from the Crystallography Open Database"}, "values": {"filled_shells": {"N 2p": {"electrons_per_atom": 3.6, "centre_eV": -3.82, "lower_mark_eV": -9.2, "upper_mark_eV": -0.4}, "H 1s": {"electrons_per_atom": 0.5, "centre_eV": -5.92, "lower_mark_eV": -8.5, "upper_mark_eV": -2.9}, "Cd 4d": {"electrons_per_atom": 10.0, "centre_eV": -5.59, "lower_mark_eV": -6.5, "upper_mark_eV": -3.6}, "C 2p": {"electrons_per_atom": 2.7, "centre_eV": -4.52, "lower_mark_eV": -9.4, "upper_mark_eV": -0.6}, "O 2p": {"electrons_per_atom": 4.9, "centre_eV": -3.09, "lower_mark_eV": -7.1, "upper_mark_eV": -0.4}}, "shares_within_0.3_eV_of_the_valence_band_top_percent": {"O 2p": 67, "C 2p": 13, "N 2p": 10, "Cd 4d": 3, "H 1s": 2, "the rest": 4}, "shares_within_0.3_eV_of_the_conduction_band_bottom_percent": {"C 2p": 69, "N 2p": 23, "O 2p": 4, "the rest": 3}, "shares_of_the_highest_filled_state_percent": {"O 2p": 45, "N 2p": 26, "C 2p": 10, "Cd 4d": 9, "H 1s": 3, "the rest": 7}, "shares_of_the_lowest_empty_state_percent": {"C 2p": 69, "N 2p": 22, "O 2p": 6, "H 1s": 1, "the rest": 3}}, "ground_state": {"method": "r²SCAN+rVV10", "program": "our DFT code", "energy_above_hull_meV_per_atom": 116, "magnetic_order": "none"}, "notes_on_the_results": {"notes": ["The remaining notes are on the crystal's structure and ground state.", "Its volume ends 8% smaller than in the measured structure from which it began. The calculation leaves out thermal and zero-point expansion."]}, "run_times": {"this_property": ["Our DFT code, r²SCAN+rVV10 single point with density of states (55 atoms, 48 k-points, 432-point k-mesh for the density of states): 1.9 min on 16 vCPUs (AMD EPYC)."]}}